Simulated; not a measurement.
{"formula": "SrAgSeBr", "space_group": "R-3m", "property": "spin–orbit splittings at the band edges", "method": {"name": "r²SCAN with spin–orbit coupling", "program": "dft", "known_error": "In our tests on 11 semiconductors with no atom heavier than tellurium, r²SCAN's split-off energies were typically 5% under the measured ones (in Carrier and Wei, arXiv:cond-mat/0403409), while its gaps are usually too narrow, and its spin splittings have had only one test against measurement (Sakano et al., arXiv:1205.3005)."}, "notes": ["The bands, and so the gap, were made self-consistent with spin–orbit coupling, with no atom moved.", "The crystal has an inversion, which with time reversal keeps every level twofold, so no band's spins are split.", "The remaining notes are on the crystal's structure and ground state.", "r²SCAN+rVV10 puts Cu's and Ag's filled d levels too high, so such a compound's gap is typically 0.6 to 1.1 eV too narrow, and can close."], "caution": "Some of these results are doubtful; see the notes after them.", "values": {"r²SCAN_gap_without_the_coupling_eV": 1.96, "r²SCAN_gap_with_the_coupling_eV": 1.87, "valence_top_at": "Γ", "conduction_bottom_at": "Γ", "valence_spin_splitting_meV": 0, "valence_spin_splitting_coefficient_α_eV_Å": 0, "conduction_spin_splitting_meV": 0, "conduction_spin_splitting_coefficient_α_eV_Å": 0}, "structure": {"cell": {"a": 4.451, "c": 40.036}, "sites": [["Ag", "6c", 0, 0, 0.1881], ["Sr", "6c", 0, 0, 0.4102], ["Se", "6c", 0, 0, 0.12], ["Br", "6c", 0, 0, 0.2965]], "relaxed_in": "r²SCAN+rVV10", "starting_structure": "a calculated one from the Alexandria database"}, "ground_state": {"method": "r²SCAN+rVV10", "program": "dft", "energy_above_hull_meV_per_atom": 36, "magnetic_order": "none"}, "notes_on_the_results": {"notes": ["Without the coupling, the valence edge at Γ has three levels within 68 meV. With it, the second pair of levels there lies 68 meV lower than the first, and the third 233 meV lower. The closest fit to one threefold level has a split-off energy of 191 meV. That doesn't count as a value, since without the coupling another level lies only 241 meV beyond them, and may be among those pairs.", "Without the coupling, the conduction edge isn't a threefold level that lies clear of the other bands, so it gets no split-off energy."]}, "run_times": {"this_property": ["r²SCAN single point, 2 runs (8 atoms): 7 s (49 k-points) and 8 s (196 k-points) on 4 vCPUs (Intel Xeon).", "r²SCAN single point with band energies, 2 runs (8 atoms, 49 k-points): 6 s (bands at 7 k-points) and 10 s (bands at 41 k-points) on 4 vCPUs (Intel Xeon).", "r²SCAN+SOC single point with band energies (8 atoms, 49 k-points, with a search for the band edges over many further k-points): 15 s on 16 vCPUs (Intel Xeon).", "Together these used 6.1 vCPU-minutes."]}}